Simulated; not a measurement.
{"formula": "TiVCAs", "space_group": "P-6m2", "property": "Bader charges", "method": {"name": "r²SCAN, with Bader's analysis of the density", "program": "our DFT code", "known_error": "In our tests on over 100 crystals, our DFT code's and VASP's mean charges of an element differed by 0.01 e in the median, and by about 0.3 e at most, in perchlorates, where our DFT code's match a calculation with all the electrons."}, "notes": ["Sites are numbered by element in the order of the structure's list, and are given only where an element's atoms differ by 0.05 e or more.", "A Bader charge is not an oxidation state: in a salt it's usually smaller, and in an alloy it also counts how the atoms share the space.", "Our own script averages the atoms' charges, and gives any maximum of the density on a bond between two like atoms of a non-metal or metalloid to those atoms.", "Electrons between the atoms, as in an electride, count as an atom's unless the density has a maximum there."], "structure": {"cell": {"a": 3.158, "c": 11.546}, "sites": [["Ti", "2g", 0, 0, 0.3384], ["V", "2h", "1/3", "2/3", 0.1514], ["C", "2i", "2/3", "1/3", 0.2415], ["As", "1a", 0, 0, 0], ["As", "1d", "1/3", "2/3", 0.5]], "relaxed_in": "r²SCAN", "starting_structure": "a calculated one from the Open Quantum Materials Database"}, "values": {"mean_charges_e": {"Ti": 1.58, "V": 1.35, "C": -1.88, "As": -1.05}, "charges_of_unlike_sites_e": {"As1": -0.96, "As2": -1.15}, "mean_basin_volumes_Å3": {"Ti": 8.8, "V": 8.9, "C": 12.4, "As": 19.8}}, "ground_state": {"method": "r²SCAN", "program": "our DFT code", "energy_above_hull_meV_per_atom": 7, "magnetic_order": "none"}, "run_times": {"this_property": ["Our DFT code, r²SCAN single point with Bader charges (8 atoms, 1,280 k-points): 38 s on 4 vCPUs (Intel Xeon)."]}}